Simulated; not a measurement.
{"formula": "SrRhCuZn", "space_group": "R3m", "property": "Bader charges", "method": {"name": "r²SCAN, with Bader's analysis of the density", "program": "our DFT code", "known_error": "In our tests on over 100 crystals, our DFT code's and VASP's mean charges of an element differed by 0.01 e in the median, and by about 0.3 e at most, in perchlorates, where our DFT code's match a calculation with all the electrons."}, "notes": ["A Bader charge is not an oxidation state: in a salt it's usually smaller, and in an alloy it also counts how the atoms share the space.", "Our own script averages the atoms' charges, and gives any maximum of the density on a bond between two like atoms of a non-metal or metalloid to those atoms.", "Electrons between the atoms, as in an electride, count as an atom's unless the density has a maximum there."], "values": {"mean_charges_e": {"Sr": 1.36, "Rh": -1.05, "Cu": -0.32, "Zn": 0.01}, "mean_basin_volumes_Å3": {"Sr": 21.1, "Rh": 25.8, "Cu": 18.7, "Zn": 18.3}}, "structure": {"cell": {"a": 4.299, "c": 15.722}, "sites": [["Sr", "3a", 0, 0, 0], ["Rh", "3a", 0, 0, 0.1902], ["Cu", "3a", 0, 0, 0.813], ["Zn", "3a", 0, 0, 0.5044]], "relaxed_in": "r²SCAN", "starting_structure": "a calculated one from the Alexandria database"}, "ground_state": {"method": "r²SCAN", "program": "our DFT code", "energy_above_hull_meV_per_atom": 12, "magnetic_order": "none"}, "run_times": {"this_property": ["Our DFT code, r²SCAN single point with Bader charges (4 atoms, 2,560 k-points): 38 s on 4 vCPUs (AMD EPYC)."]}}